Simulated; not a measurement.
{"property": "binding energies and charge levels of a defect pair", "host": "rutile GeO₂", "formula": "GeO2", "space_group": "P4_2/mnm", "defect": "a vacancy of O next to a vacancy of O", "symbol": "v_O–v_O", "method": "The defects' values and the gaps are calculated by DFT, and not measured. The main ones are the hybrid HSE06's, with PBE0's and r²SCAN's beside them where those were obtained. The program is the DFT code, a plane-wave PAW code, at 420 eV, with one mean-value k-point in each supercell. In every functional the cell is held at r²SCAN's lattice, and the host's sites and the distances between them are r²SCAN's. At each charge r²SCAN relaxed many starts in the small cell (sites, bonds made or broken, spins and random moves), and the best of those in the main cell. HSE06 then relaxed the best few at the charges that might be stable, with further starts where a carrier might settle on one atom. PBE0, whose gap is wider, relaxed HSE06's lowest states again. Charged cells have Kumagai and Oba's correction (Phys. Rev. B 89, 195205), by our own code, with the static permittivity. Band edges are the perfect crystal's in the same functional, a hybrid's from a coarse mesh plus r²SCAN's change to a fine one, and they aren't shifted to the measured gap. As a check of the size, r²SCAN's lowest structures were relaxed again in the large cell. There is no spin–orbit coupling, dispersion term or vibrational energy. Each run's spin is collinear and fixed. Open shells with no net spin were tried only on dangling bonds in a covalent crystal, or where some moments had turned over by themselves. Holes on separate anions were mostly tried only with parallel spins, so their net spin is undecided.", "known_error": "Against 60 measured levels of pairs, most of them in Si and none a deep one in an oxide, this method's HSE06 missed by 0.09 eV on average and by at most 0.42, so close levels or spins may be in the wrong order, and 14 of the 60 came out metastable or at or beyond a band's edge. Against 18 measured binding energies HSE06 missed by 0.21 eV on average and by at most 0.74, nearly always binding too strongly. Other functionals' values weren't checked against measurements. Levels in wide-gap oxides and nitrides are probably less sure, since they move with the share of exact exchange. The large cell moved about 95% of r²SCAN's levels and bindings by 0.09 eV or less, though it tends to move a layered host's further. Searching 61 defects again, with three times the random moves, found a lower state in HSE06 for 5 of them, by 0.2 to 0.5 eV, and at 7 of 183 stable charges.", "definitions": "The two parts are nearest neighbours of their kinds of site, and an interstitial lies beside its partner or on an atom beside it. A binding energy is the separate parts' energy less the pair's, so it's positive where they attract. At a fixed charge the parts share it in the cheapest way that their counted states allow, which may leave a hole (h⁺) or an electron (e⁻) to the crystal. At a given Fermi level each has its own stable charge, and electrons come and go at that level. A neutral defect is the lowest of its neutral state and its charged ones with their carriers given to the crystal, at the band's edge or self-trapped. Each charge has the lowest sites, shape and spin that were found for it, so a level may join states on unlike sites. Levels are thermodynamic. Stable charges, structures and unlabelled values are HSE06's. A level at or just beyond an edge is of a localised state, and may lie inside the real gap, above all where HSE06's is too narrow. Another functional's values are for the same charges, from its own valence band, and may lie outside its own gap. They're left out where no such state was obtained in it, or its lowest isn't counted. A state isn't counted if a carrier has over 30% of its weight spread on the far half of the atoms, so shallow, hydrogen-like levels are missing, and such a donor or acceptor shows as charged across the gap. Nor is one in which the host breaks down at an extreme charge, by joining its anions with more holes than the parts bring or by further atoms leaving their sites, though most that have a milder charge's shape do count, as do most pairs with v_O at +2. Such states weren't searched in full. A state's energy is its cell's less the perfect cell's, with its electrons exchanged at the valence band's top and no reservoir for its atoms. Its nearest atoms are in Å from its middle. An atom's moment is the spin in its share of the cell, which can be a neighbour's dangling bond's. A small v is a vacancy.", "notes_with_values_in_HSE06_unless_they_name_another_method": ["Some of these results are doubtful; see the notes after them."], "band_gap_eV": {"HSE06": 3.74, "PBE0": 4.47, "r2SCAN": 2.52}, "binding_energies": {"at_fixed_charge": [{"reaction": "v_O(+2) + v_O(+2) → v_O–v_O(+4)", "binding_eV": {"HSE06": -0.57, "PBE0": -0.57, "r2SCAN": -0.65, "r2SCAN_in_the_large_cell": -0.6}}, {"reaction": "v_O(0) + v_O(+2) → v_O–v_O(+2)", "binding_eV": {"HSE06": 1.92, "PBE0": 1.92, "r2SCAN": 1.95, "r2SCAN_in_the_large_cell": 2.02}}, {"reaction": "v_O(0) + v_O(+1) → v_O–v_O(+1)", "binding_eV": {"HSE06": 1.7, "PBE0": 1.71, "r2SCAN": 1.62, "r2SCAN_in_the_large_cell": 1.65}}, {"reaction": "v_O(0) + v_O(0) → v_O–v_O(0)", "binding_eV": {"HSE06": 1.19, "PBE0": 1.19, "r2SCAN": 1.15, "r2SCAN_in_the_large_cell": 1.08}}], "by_fermi_level_in_HSE06": [{"fermi_level": "the valence band's top", "reaction": "v_O(+2) + v_O(+2) → v_O–v_O(+4)", "binding_eV": {"HSE06": -0.57}}, {"fermi_level": "mid-gap", "reaction": "v_O(+2) + v_O(+2) + 2 e⁻ → v_O–v_O(+2)", "binding_eV": {"HSE06": 0.4}}, {"fermi_level": "the conduction band's bottom", "reaction": "v_O(0) + v_O(0) → v_O–v_O(0)", "binding_eV": {"HSE06": 1.19}}], "between_neutral_defects_in_HSE06": {"binding_eV": {"HSE06": 1.19}, "with_their_carriers_in_the_crystal": []}}, "stable_charges_in_HSE06": [4, 2, 1, 0], "charge_transition_levels": [{"transition": "(+4/+2)", "above_valence_band_eV": {"HSE06": 1.38, "PBE0": 1.78, "r2SCAN": 0.34, "r2SCAN_in_the_large_cell": 0.37}, "below_conduction_band_in_HSE06_eV": 2.36}, {"transition": "(+2/+1)", "above_valence_band_eV": {"HSE06": 2.96, "PBE0": 3.35, "r2SCAN": 2.02, "r2SCAN_in_the_large_cell": 2.11}, "below_conduction_band_in_HSE06_eV": 0.78}, {"transition": "(+1/0)", "above_valence_band_eV": {"HSE06": 3.03, "PBE0": 3.42, "r2SCAN": 2.05, "r2SCAN_in_the_large_cell": 2.17}, "below_conduction_band_in_HSE06_eV": 0.71}], "levels_of_metastable_charges_between": [{"transition": "(+4/+3)", "above_valence_band_eV": {"HSE06": 2.12, "r2SCAN": 1.02}, "below_conduction_band_in_HSE06_eV": 1.62}, {"transition": "(+3/+2)", "above_valence_band_eV": {"HSE06": 0.64, "r2SCAN": -0.34}, "below_conduction_band_in_HSE06_eV": 3.09}], "levels_at_or_just_beyond_an_edge_in_HSE06": [{"transition": "(0/-2)", "above_valence_band_eV": {"HSE06": 4.0, "r2SCAN": 3.11}, "below_conduction_band_in_HSE06_eV": -0.27}], "parts_alone": {"v_O": {"stable_charges_in_HSE06": [2, 0], "charge_transition_levels": [{"transition": "(+2/0)", "above_valence_band_eV": {"HSE06": 2.63, "PBE0": 3.02, "r2SCAN": 1.64, "r2SCAN_in_the_large_cell": 1.67}, "below_conduction_band_in_HSE06_eV": 1.11}], "levels_of_metastable_charges_between": [{"transition": "(+2/+1)", "above_valence_band_eV": {"HSE06": 2.74, "PBE0": 3.14, "r2SCAN": 1.69, "r2SCAN_in_the_large_cell": 1.75}, "below_conduction_band_in_HSE06_eV": 1.0}, {"transition": "(+1/0)", "above_valence_band_eV": {"HSE06": 2.52, "PBE0": 2.9, "r2SCAN": 1.58, "r2SCAN_in_the_large_cell": 1.6}, "below_conduction_band_in_HSE06_eV": 1.22}]}}, "states": [{"method": "HSE06", "charge": 4, "stable_for_fermi_levels_eV": [0.0, 1.38], "net_spin_μB": 0, "structure": "One O lies between the sites, with 2 Ge at 1.70 to 1.80 Å. A 3-fold site of O is empty, 1.29 Å from the O. A 3-fold site of O is empty, 1.29 Å from the O. A 3-fold site of O is empty, 1.95 Å from the O.", "energy_eV": {"HSE06": 1129.258}, "of_which_Kumagai_Oba_correction_eV": 1.519, "nearest_atoms": ["O 0.12 -0.12 -0.22", "Ge 0.65 -0.65 1.30", "Ge 0.38 -0.38 -1.98", "Ge -1.88 1.88 -0.58", "Ge -1.90 1.90 2.62", "Ge 2.76 1.94 -0.40", "Ge -1.94 -2.76 -0.40", "O -2.50 2.50 1.02", "O -0.97 0.97 -1.95", "O 3.36 0.87 0.99", "O -0.87 -3.36 0.99", "O -0.89 -3.39 -1.79", "O 3.39 0.89 -1.79", "O -2.57 -1.72 -1.80", "O 1.72 2.57 -1.80", "O 1.72 2.58 0.99", "O -2.58 -1.72 0.99", "O 1.71 -1.71 -1.79", "O -0.45 3.06 2.46", "O -3.06 0.45 2.46", "O -3.06 0.45 -0.41", "O -0.45 3.06 -0.41"], "next_state_found": {"method": "HSE06", "higher_by_eV": {"HSE06": 0.26}, "net_spin_μB": 0, "structure": "A 3-fold site of O is empty. A 3-fold site of O is empty. The two empty sites are 3.20 Å apart."}}, {"method": "HSE06", "charge": 3, "stable_for_fermi_levels_eV": null, "net_spin_μB": 1, "structure": "A 3-fold site of O is empty. A 3-fold site of O is empty. The two empty sites are 2.87 Å apart. Its largest moments, in μB, are 0.46 on Ge.", "energy_eV": {"HSE06": 1131.379}, "of_which_Kumagai_Oba_correction_eV": 0.738}, {"method": "HSE06", "charge": 2, "stable_for_fermi_levels_eV": [1.38, 2.96], "net_spin_μB": 0, "structure": "A 3-fold site of O is empty. A 3-fold site of O is empty. The two empty sites are 2.42 Å apart.", "energy_eV": {"HSE06": 1132.024}, "of_which_Kumagai_Oba_correction_eV": 0.313, "nearest_atoms": ["Ge 0.00 0.00 -1.44", "Ge 0.00 0.00 1.44", "Ge 2.36 -2.36 0.00", "Ge -2.36 2.36 0.00", "O 1.32 -2.99 -1.39", "O 2.99 -1.32 -1.39", "O 1.32 -2.99 1.39", "O 2.99 -1.32 1.39", "O -2.99 1.32 -1.39", "O -1.32 2.99 1.39", "O -2.99 1.32 1.39", "O -1.32 2.99 -1.39"]}, {"method": "HSE06", "charge": 1, "stable_for_fermi_levels_eV": [2.96, 3.03], "net_spin_μB": 1, "structure": "A 3-fold site of O is empty. A 3-fold site of O is empty. The two empty sites are 2.42 Å apart. Its largest moments, in μB, are 0.26 on Ge and 0.26 on Ge.", "energy_eV": {"HSE06": 1134.984}, "of_which_Kumagai_Oba_correction_eV": 0.012, "nearest_atoms": ["Ge 0.12 -0.12 1.42", "Ge -0.12 0.12 -1.42", "Ge -2.34 2.34 -0.01", "Ge 2.34 -2.34 0.01", "O -2.99 1.31 1.38", "O -1.31 2.99 1.38", "O 1.31 -2.99 -1.38", "O 2.99 -1.31 -1.38", "O 1.33 -3.01 1.41", "O -3.01 1.33 -1.41", "O 3.01 -1.33 1.41", "O -1.33 3.01 -1.41"], "next_state_found": {"method": "HSE06", "higher_by_eV": {"HSE06": 0.04}, "net_spin_μB": 1, "structure": "A 3-fold site of O is empty. A 3-fold site of O is empty. The two empty sites are 2.42 Å apart. Its largest moments, in μB, are 0.27 on Ge and 0.27 on Ge."}}, {"method": "HSE06", "charge": 0, "stable_for_fermi_levels_eV": [3.03, 3.74], "net_spin_μB": 0, "structure": "A 3-fold site of O is empty. A 3-fold site of O is empty. The two empty sites are 2.42 Å apart. Of the host's other atoms, these have drawn together: Ge–Ge from 3.43 to 2.70 Å. Of the host's other atoms, these have drawn apart: Ge–O from 1.88 to 2.49 Å.", "energy_eV": {"HSE06": 1138.011}, "of_which_Kumagai_Oba_correction_eV": 0, "nearest_atoms": ["Ge -0.44 0.44 -1.15", "Ge 0.16 -0.16 1.40", "Ge -2.18 2.18 -0.06", "Ge 2.36 -2.36 0.00", "O -1.35 -1.30 -1.37", "O 1.30 1.35 -1.37", "O 1.33 -3.01 -1.38", "O 3.01 -1.33 -1.38", "O -3.01 1.31 1.41", "O -1.31 3.01 1.41", "O 3.02 -1.34 1.40", "O 1.34 -3.02 1.40"], "next_state_found": {"method": "HSE06", "higher_by_eV": {"HSE06": 0.03}, "net_spin_μB": 0, "structure": "A 3-fold site of O is empty. A 3-fold site of O is empty. The two empty sites are 2.42 Å apart."}}, {"method": "HSE06", "charge": -1, "stable_for_fermi_levels_eV": null, "net_spin_μB": 1, "structure": "A 3-fold site of O is empty. A 3-fold site of O is empty. The two empty sites are 2.42 Å apart. Its largest moments, in μB, are 0.27 on Ge and 0.27 on Ge.", "energy_eV": {"HSE06": 1142.06}, "of_which_Kumagai_Oba_correction_eV": 0.222}, {"method": "HSE06", "charge": -2, "stable_for_fermi_levels_eV": null, "net_spin_μB": 0, "structure": "A 3-fold site of O is empty. A 3-fold site of O is empty. The two empty sites are 2.42 Å apart. Of the host's other atoms, these have drawn together: Ge–Ge from 3.43 to 2.84 Å and Ge–Ge from 3.43 to 2.84 Å. Of the host's other atoms, these have drawn apart: Ge–O from 1.91 to 2.63 Å.", "energy_eV": {"HSE06": 1146.02}, "of_which_Kumagai_Oba_correction_eV": 0.7}], "search": {"charges_tried": [-2, -1, 0, 1, 2, 3, 4], "r2SCAN_relaxations_in_the_small_cell": 331, "r2SCAN_relaxations_in_the_main_cell": 46, "HSE06_relaxations": 19}, "host_crystal": {"lattice": "relaxed in r²SCAN", "primitive_cell_Å": ["0.0000 0.0000 2.8698", "4.4105 0.0000 0.0000", "0.0000 4.4105 0.0000"], "atoms_Å": ["Ge 0.0000 0.0000 0.0000", "Ge 2.2052 2.2052 1.4349", "O 1.3496 1.3496 0.0000", "O 3.0609 3.0609 0.0000", "O 0.8556 3.5549 1.4349", "O 3.5549 0.8556 1.4349"], "static_permittivity_in_r2SCAN_xx_yy_zz": [14.1, 14.1, 10.4], "supercells": {"small": {"atoms": 84, "nearest_image_Å": 9.7}, "main": {"atoms": 144, "nearest_image_Å": 12.3, "matrix": [[3, 0, 2], [-3, 2, 0], [-3, 0, 2]], "k_point": [0.23, -0.23, 0.25]}, "large": {"atoms": 360, "nearest_image_Å": 16.4}}}, "notes_on_the_results": {"notes_with_values_in_HSE06_unless_they_name_another_method": ["v_O–v_O(+4) moves, in r²SCAN, by -0.23 eV in the large cell, so its energy isn't converged with the size.", "v_O–v_O(+4) fits a point charge poorly, so its correction may be off by 0.2 eV, by a rough estimate."]}, "run_times": ["search of many r²SCAN relaxations, four at a time, in the small cell, 10 runs (82 to 83 atoms): 590 to 1,183 s each on 16 vCPUs (AMD EPYC).", "r²SCAN relaxation, in the main cell, 47 runs: 38 to 383 s each on 8 vCPUs (AMD EPYC).", "HSE06 band edges, in the primitive cell (6 atoms): 9 s on 32 vCPUs (AMD EPYC).", "r²SCAN band edges, in the primitive cell, 2 runs (6 atoms): 5 to 11 s each on 32 vCPUs (AMD EPYC).", "HSE06 relaxation, in the main cell, 20 runs: 5 to 12 s each on one H100.", "r²SCAN relaxation, in the large cell, 5 runs: 5 to 11 s each on one H100.", "PBE0 relaxation, in the main cell, 5 runs: 5 to 7 s each on one H100.", "PBE0 band edges, in the primitive cell (6 atoms): 12 s on 32 vCPUs (AMD EPYC)."]}